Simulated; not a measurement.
{"formula": "V3MnFe", "space_group": "C2/m", "property": "relaxed structure and formation energy", "method": {"name": "r²SCAN", "program": "dft", "known_error": "On magnetic metals in our tests, it missed measured formation enthalpies by 0.08 eV per atom and volumes by 2% on average. Its competing phases and elements may have used any of our builds. Put on one zero, their energies agreed within 0.13 meV per atom in nine of ten, but about one magnetic run in fifty ended in another state."}, "notes": ["A learned potential took the relaxation's first steps, and DFT finished it. No distortion of lower symmetry was looked for, except any that an order of spins or orbitals brings, so the crystal may be unstable against one.", "The hull is built from a list of measured and predicted phases of these elements, in the same method. Most of those were relaxed by a learned potential and then loosely by DFT, which in a few left the potential's cell as it was.", "In our tests the cohesive energies of 22 transition metals missed by 0.4 eV per atom on average, and a compound carries its elements' errors in proportion.", "The states at the Fermi level are averaged over about 0.1 eV.", "A label such as V1 counts that element's sites, in the structure's order.", "The formation energy is relative to bcc V, antiferromagnetic δ-Mn (lower in r²SCAN than its usual form) and ferromagnetic bcc Fe.", "Our list of phases has no other structure of this formula, so none was compared.", "r²SCAN puts the magnetic metals Cr, Fe and Co too low in energy beside many of their compounds, so one that has been made can seem unstable, most of all where that element is among its competing phases. In our tests, the formation energies of CoSb, Co₂P, Zr₂Co, HfCo₂, FeGe, FeSi and Cr₃Si lay about 0.1 to 0.2 eV per atom above measured ones, but those of Pt's alloys with Cr or Fe (CrPt₃, FePt, FePt₃ and Fe₃Pt) lay about as far below.", "r²SCAN can give a metal moments that are too large, or that the real one lacks, and can choose the wrong order."], "caution": "Some of these results are doubtful; see the notes after them.", "structure": {"cell": {"a": 8.804, "b": 4.092, "c": 7.048, "beta": 105.46}, "sites": [["V", "4i", 0.0561, 0, 0.3516], ["V", "4i", 0.2502, 0, 0.7535], ["V", "4i", 0.445, 0, 0.1482], ["Mn", "4i", 0.1503, 0, 0.049], ["Fe", "4i", 0.3507, 0, 0.4503]], "relaxed_in": "r²SCAN", "before_relaxation": {"source": "a calculated one from the Alexandria database", "space_group": "C2/m", "cell": {"a": 8.723, "b": 4.07, "c": 7.062, "beta": 105.68}, "sites": [["V", "4i", 0.0532, 0, 0.3526], ["V", "4i", 0.2516, 0, 0.7536], ["V", "4i", 0.4464, 0, 0.1502], ["Mn", "4i", 0.1498, 0, 0.0495], ["Fe", "4i", 0.3443, 0, 0.4475]]}}, "values": {"formation_energy_eV_per_atom": -0.034, "energy_above_hull_meV_per_atom": 112, "cohesive_energy_eV_per_atom": 4.42, "band_gap_eV": 0.0, "states_at_fermi_level_per_eV_per_atom": 0.82, "unenhanced_sommerfeld_coefficient_mJ_per_K2_per_mol_of_atoms": 1.94, "density_g_per_cm3": 7.15, "volume_Å3_per_atom": 12.24, "magnetic_order": "ferrimagnetic", "kind_of_order_is_decided_in_this_method": false, "net_moment_μB_per_formula_unit": 0.61, "dimensions_of_bonding": 3, "is_polar": false, "nearest_neighbours_Å": {"V–Mn": 2.47, "V–Fe": 2.48}, "neighbours": {"V1": "2 Mn at 2.49 and 2.92 Å, 5 Fe (2 at 2.49, 1 at 2.50 and 2 at 2.93 Å) and 7 V at 2.54 to 2.89 Å", "V2": "3 Mn (1 at 2.47 and 2 at 2.50 Å), 3 Fe at 2.52 Å and 8 V at 2.59 to 2.89 Å", "V3": "2 Fe at 2.48 and 2.92 Å, 5 Mn (2 at 2.49, 1 at 2.50 and 2 at 2.93 Å) and 7 V at 2.53 to 2.87 Å", "Mn": "10 V (7 at 2.47 to 2.50 and 3 at 2.92 to 2.93 Å), 3 Mn (1 at 2.55 and 2 at 2.90 Å) and 1 Fe at 2.91 Å", "Fe": "10 V (7 at 2.48 to 2.52 and 3 at 2.92 to 2.93 Å), 3 Fe (1 at 2.53 and 2 at 2.91 Å) and 1 Mn at 2.91 Å"}, "lowest_mixture_of_other_formulas": [{"formula": "V3Fe", "space_group": "P4/mmm", "share_of_atoms": 0.48, "formation_energy_eV_per_atom": -0.085, "structure_is_by_analogy": true}, {"formula": "VMn", "space_group": "Pm-3m", "share_of_atoms": 0.4, "formation_energy_eV_per_atom": -0.224, "structure_is_from": "the Materials Project"}, {"formula": "VFe2", "space_group": "I4/mmm", "share_of_atoms": 0.12, "formation_energy_eV_per_atom": -0.127, "structure_is_by_analogy": true}], "energy_above_that_mixture_meV_per_atom": 112}, "notes_on_the_results": {"notes": ["The magnetic order is undecided, since the lowest states are too close to rank with confidence."]}, "run_times": {"relaxation_and_ground_state": ["The learned potential PET-OMat, first guess at the structure, which DFT may not use (10 atoms): 7 s on 4 vCPUs (AMD EPYC).", "r²SCAN single point (10 atoms, 72 k-points, spin-polarised): 53 s on 4 vCPUs (AMD EPYC).", "r²SCAN single point, 4 runs (10 atoms, spin-polarised, light settings): from 47 s (384 k-points) to 99 s (400 k-points) on 16 vCPUs, summing to 5.3 min.", "r²SCAN relaxation, 6 runs (spin-polarised): from 31 s (20 atoms, 144 k-points, 6 steps) to 49 s (10 atoms, 720 k-points, 5 steps) on 16 vCPUs (AMD EPYC), summing to 4.0 min.", "r²SCAN single point (10 atoms, 400 k-points, light settings): 16 s on 4 vCPUs (AMD EPYC).", "r²SCAN single point, 78 runs (spin-polarised): from 12 s (10 atoms, 400 k-points, light settings) to 52 s (20 atoms, 392 k-points) on 16 vCPUs, summing to 31 min.", "r²SCAN single point with band energies (10 atoms, 784 k-points, bands at 482 k-points, spin-polarised): 46 s on 16 vCPUs (AMD EPYC).", "Together these used 11 vCPU-hours."]}}